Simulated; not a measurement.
{"conductor": "MoP (WC type)", "space_group": "P-6m2 (187)", "shape": "a free-standing (0001) film with both faces ending in Mo", "atoms_in_the_bare_cut's_repeat": "Mo10P9", "cover_on_the_upper_face": "F", "nominal_thickness_nm_at_r²SCAN's_lattice": 3.02, "series": ["The (0001) films of MoP (WC type) with both faces ending in Mo, with F on the upper face", "Covers on the 3.02 nm (0001) film of MoP (WC type) with both faces ending in Mo"], "about": "The ballistic conductance counts the channels that are open along the current, with the atoms at rest. It's the most that this perfect periodic structure could pass, with ideal contacts, and isn't a resistivity: a real line conducts far less once it's longer than a mean free path, and roughness can scatter its surface's states most.", "method": "Plane-wave PAW DFT in VASP, in r²SCAN, PBEsol, RPBE and PBEsol+SOC, at 450 eV, with the datasets F, P and Mo_pv, about 13 Å of vacuum and no dipole correction. The structure is r²SCAN's, and in PBEsol and RPBE it's scaled evenly to that method's own bulk volume, without being relaxed again. PBEsol+SOC adds spin–orbit coupling to PBEsol's converged potential, without further self-consistency. The self-consistent run, which gives the work function, has a Gaussian smearing of 0.06 eV, and k-points that span 60 Å or more. In its fixed potential we took the bands and their slopes at 126 k-points in r²SCAN. Our own script then continued each level linearly across its cell of that mesh, found the chemical potential at 300 K, and averaged the number of open channels over the electrons' energies. The bulk's values are calculated likewise, along the same direction. The nominal thickness is that of a layer that holds the conductor's atoms at the bulk's mean volume for an atom. The adsorption energy is over the bare film and half of a molecule of F2, at 0 K and with no zero-point energy, so a negative one binds. 1 fΩ m² is 10⁻¹⁵ Ω m², and one quantum is 77.5 µS.", "structure_found_by": "It's a flat cut through the crystal. It keeps r²SCAN's bulk lattice along its plane, in the shortest repeat. PBEsol relaxed all its atoms, both as cut and from a shaken start with no symmetry. The shaken one ended no lower, to within 7 meV, so r²SCAN then relaxed the other. Longer repeats and other packings weren't searched, so it needn't be the lowest form, and a real film might reconstruct or break up. One F atom in each 2 of those repeats was then set on the upper face at 6 places in turn, and the whole film was shaken and relaxed in PBEsol. Those ended up to 0.20 eV apart, and r²SCAN relaxed the lowest, in any symmetry that it nearly had and that cost it no energy. It did the same for the next that was over 0.02 eV higher, and this is the lower of the two. Other coverages, other orders and starts beneath the face weren't tried. The cover has one atom in every 2 repeats of the bare film, or 5.5 per nm². It's perfectly ordered, so it changes the bands but scatters nothing. Its atoms lie 3.2 Å apart, in rows that are 5.6 Å apart and run at 60° to [11-20] and 30° to [1-100]. r²SCAN's relaxation has 0.1 eV of smearing, and k-points that span 40 Å or more. With those it also tried a start with parallel moments and one with mixed signs. No moment of 0.1 μB stayed that lowers the cell by 3 meV, so the final runs start with no spin.", "tests": "Our sums gave free electrons' exact conductance within 1% in one, two and three dimensions, but they can miscount at a node or a small gap, usually upwards, unless the mesh there is very fine. Several metals' bulk conductances are within about 1% of those that a second code, our DFT code, gave by another method, and CoSi's and CuAl2's within 3%. A finer mesh moved most tested bulks' by at most about 1%. In seven films, of Cu, Ru, Mo, NiAl, MoP, CoSi and NbAs, a cutoff of 600 eV, 5 Å more vacuum, denser k-points or a finer mesh for the bands moved r²SCAN's conductance by at most 1.1%, its excess energy by 0.4% and its work function by 0.03 eV (0.7%). ", "lab_check": "The conductance hasn't been checked against measurements. The work functions missed our check, on 24 clean faces of ten elements, in films of 1.5 nm or more, against Derry, Kern and Worth's recommended values (as arXiv:1902.07811 quotes them). On average r²SCAN's were 0.28 eV (5.9%) off, PBEsol's 0.20 eV (4.2%) and RPBE's 0.41 eV (8.7%), mostly too low, where our mark was 5%. Their changes between faces were 38 to 43% off, against a mark of 35%, though about 89% had the right sign.", "results": {"r²SCAN": {"ballistic_conductance_along": {"[11-20]": {"in_quanta_of_2e2_over_h_per_nm_of_width": 21.0, "per_area_of_the_cross_section_per_fOhm_m2": 0.537, "the_bulk's_per_fOhm_m2": 0.6, "over_the_bulk's": 0.896, "over_the_bare_film's": 0.94, "quanta_with_the_chemical_potential_shifted_by_eV": {"-0.2": 20.1, "-0.1": 21.1, "+0.1": 19.7, "+0.2": 20.0}, "conductivity_over_the_bulk's_if_all_states_had_one_lifetime": 0.579}, "[1-100]": {"in_quanta_of_2e2_over_h_per_nm_of_width": 22.0, "per_area_of_the_cross_section_per_fOhm_m2": 0.564, "the_bulk's_per_fOhm_m2": 0.593, "over_the_bulk's": 0.951, "over_the_bare_film's": 0.973, "quanta_with_the_chemical_potential_shifted_by_eV": {"-0.2": 21.9, "-0.1": 22.4, "+0.1": 20.8, "+0.2": 20.5}, "conductivity_over_the_bulk's_if_all_states_had_one_lifetime": 0.619}}, "density_of_states_at_the_chemical_potential_per_eV_and_atom_of_the_conductor": 0.533, "the_bulk's_density_of_states": 0.369, "mean_of_the_two_faces'_work_functions_eV": 4.44, "adsorption_energy_eV_per_atom": -4.25}, "PBEsol": {"lengths_scaled_by": 0.993, "ballistic_conductance_along": {"[11-20]": {"in_quanta_of_2e2_over_h_per_nm_of_width": 22.3, "per_area_of_the_cross_section_per_fOhm_m2": 0.575, "the_bulk's_per_fOhm_m2": 0.628, "over_the_bulk's": 0.915, "over_the_bare_film's": 0.926, "quanta_with_the_chemical_potential_shifted_by_eV": {"-0.2": 21.7, "-0.1": 22.0, "+0.1": 21.2, "+0.2": 20.5}, "conductivity_over_the_bulk's_if_all_states_had_one_lifetime": 0.583}, "[1-100]": {"in_quanta_of_2e2_over_h_per_nm_of_width": 23.1, "per_area_of_the_cross_section_per_fOhm_m2": 0.597, "the_bulk's_per_fOhm_m2": 0.62, "over_the_bulk's": 0.964, "over_the_bare_film's": 0.951, "quanta_with_the_chemical_potential_shifted_by_eV": {"-0.2": 23.5, "-0.1": 23.3, "+0.1": 22.0, "+0.2": 21.1}, "conductivity_over_the_bulk's_if_all_states_had_one_lifetime": 0.618}}, "density_of_states_at_the_chemical_potential_per_eV_and_atom_of_the_conductor": 0.572, "the_bulk's_density_of_states": 0.384, "mean_of_the_two_faces'_work_functions_eV": 4.44, "adsorption_energy_eV_per_atom": -4.08}, "RPBE": {"lengths_scaled_by": 1.0061, "ballistic_conductance_along": {"[11-20]": {"in_quanta_of_2e2_over_h_per_nm_of_width": 21.4, "per_area_of_the_cross_section_per_fOhm_m2": 0.546, "the_bulk's_per_fOhm_m2": 0.604, "over_the_bulk's": 0.903, "over_the_bare_film's": 0.918, "quanta_with_the_chemical_potential_shifted_by_eV": {"-0.2": 21.0, "-0.1": 21.3, "+0.1": 20.6, "+0.2": 20.5}, "conductivity_over_the_bulk's_if_all_states_had_one_lifetime": 0.574}, "[1-100]": {"in_quanta_of_2e2_over_h_per_nm_of_width": 22.5, "per_area_of_the_cross_section_per_fOhm_m2": 0.573, "the_bulk's_per_fOhm_m2": 0.597, "over_the_bulk's": 0.96, "over_the_bare_film's": 0.952, "quanta_with_the_chemical_potential_shifted_by_eV": {"-0.2": 22.7, "-0.1": 22.7, "+0.1": 21.4, "+0.2": 20.8}, "conductivity_over_the_bulk's_if_all_states_had_one_lifetime": 0.614}}, "density_of_states_at_the_chemical_potential_per_eV_and_atom_of_the_conductor": 0.598, "the_bulk's_density_of_states": 0.408, "mean_of_the_two_faces'_work_functions_eV": 4.22, "adsorption_energy_eV_per_atom": -3.75}, "PBEsol+SOC": {"lengths_scaled_by": 0.993, "ballistic_conductance_along": {"[11-20]": {"in_quanta_of_2e2_over_h_per_nm_of_width": 21.8, "per_area_of_the_cross_section_per_fOhm_m2": 0.563, "the_bulk's_per_fOhm_m2": 0.627, "over_the_bulk's": 0.898, "over_the_bare_film's": 0.914, "quanta_with_the_chemical_potential_shifted_by_eV": {"-0.2": 21.3, "-0.1": 21.8, "+0.1": 21.0, "+0.2": 20.7}, "conductivity_over_the_bulk's_if_all_states_had_one_lifetime": 0.567}, "[1-100]": {"in_quanta_of_2e2_over_h_per_nm_of_width": 22.8, "per_area_of_the_cross_section_per_fOhm_m2": 0.589, "the_bulk's_per_fOhm_m2": 0.619, "over_the_bulk's": 0.951, "over_the_bare_film's": 0.947, "quanta_with_the_chemical_potential_shifted_by_eV": {"-0.2": 23.2, "-0.1": 23.1, "+0.1": 21.9, "+0.2": 21.1}, "conductivity_over_the_bulk's_if_all_states_had_one_lifetime": 0.609}}, "density_of_states_at_the_chemical_potential_per_eV_and_atom_of_the_conductor": 0.567, "the_bulk's_density_of_states": 0.385}}, "agreement_on_the_conductance_per_area": {"[11-20]": {"range_across_methods_as_percent_of_their_mean": 7, "it_is": "below the bulk's in every method"}, "[1-100]": {"range_across_methods_as_percent_of_their_mean": 6, "it_is": "below the bulk's in every method"}}, "inside_the_film": {"about": "In r²SCAN. The shares of the conductance along [11-20] weigh each state by its projections on the atoms' spheres, which favour d orbitals.", "layers": 19, "spacings_of_the_top_layers_in_the_bulk_and_here_A": [[1.59, 1.407], [1.59, 1.673], [1.59, 1.581]], "the_cover": {"atoms_per_nm2": 5.5, "height_over_the_conductor's_highest_atom_A": 1.47, "bonds_within_1.25_times_its_shortest_A": {"Mo": [2.27, 2.28, 2.28]}, "percent_of_the_conductance": 0.6}, "percent_of_the_conductance_by_layer_from_the_top": [["Mo2", 16.5], ["P2", 0.4], ["Mo2", 10.2], ["P2", 0.4], ["Mo2", 8.7], ["P2", 0.5], ["Mo2", 7.6], ["P2", 0.4], ["Mo2", 7.5], ["P2", 0.4], ["Mo2", 7.5], ["P2", 0.4], ["Mo2", 7.6], ["P2", 0.4], ["Mo2", 8.2], ["P2", 0.5], ["Mo2", 11.2], ["P2", 0.3], ["Mo2", 10.7]], "surface_states": {"about": "States with over three quarters of their weight within 5 Å of the outermost atoms. We haven't tested which of them are topological.", "percent_of_the_conductance": 13, "percent_of_the_atoms_that_lie_there": 38}}, "structure_in_r²SCAN": {"repeat_A": [[4.8539, 2.8024, 0.0], [-1.618, 2.8024, 0.0]], "currents'_directions": {"[11-20]": [1.0, 0.0, 0.0], "[1-100]": [0.0, -1.0, 0.0]}, "atoms_A": [["Mo", -0.005, 0.009, 7.566], ["P", 1.613, 0.943, 8.958], ["Mo", -0.005, 0.009, 10.644], ["P", 1.613, 0.943, 12.22], ["Mo", -0.005, 0.009, 13.832], ["P", 1.613, 0.943, 15.427], ["Mo", -0.005, 0.009, 17.018], ["P", 1.613, 0.943, 18.613], ["Mo", -0.005, 0.009, 20.201], ["P", 1.613, 0.943, 21.791], ["Mo", -0.005, 0.009, 23.382], ["P", 1.613, 0.943, 24.967], ["Mo", -0.007, 0.008, 26.562], ["P", 1.609, 0.941, 28.149], ["Mo", -0.007, 0.008, 29.742], ["P", 1.62, 0.948, 31.361], ["Mo", 0.008, 0.016, 32.909], ["P", 1.556, 0.91, 34.734], ["Mo", -0.216, -0.113, 35.988], ["Mo", 1.613, 2.812, 7.566], ["P", 3.231, 3.746, 8.958], ["Mo", 1.613, 2.812, 10.644], ["P", 3.231, 3.746, 12.22], ["Mo", 1.613, 2.812, 13.832], ["P", 3.231, 3.746, 15.427], ["Mo", 1.613, 2.811, 17.018], ["P", 3.231, 3.745, 18.614], ["Mo", 1.613, 2.811, 20.2], ["P", 3.231, 3.746, 21.791], ["Mo", 1.613, 2.811, 23.382], ["P", 3.231, 3.746, 24.968], ["Mo", 1.612, 2.811, 26.565], ["P", 3.23, 3.745, 28.152], ["Mo", 1.609, 2.809, 29.75], ["P", 3.216, 3.737, 31.344], ["Mo", 1.599, 2.804, 32.958], ["P", 3.256, 3.76, 34.479], ["Mo", 1.81, 2.925, 36.04], ["F", 3.174, 1.844, 37.507]]}, "run_times": ["r²SCAN relaxation of a bulk crystal, in VASP, 4 runs (1 to 2 atoms): 13 to 80 s each on 16 vCPUs (AMD EPYC).", "r²SCAN bands of a bulk crystal, in VASP (2 atoms): 307 s on 16 vCPUs (AMD EPYC).", "PBEsol relaxation of a bulk crystal, in VASP, 4 runs (1 to 2 atoms): 6 to 25 s each on 16 vCPUs (AMD EPYC).", "PBEsol bands of a bulk crystal, in VASP (2 atoms): 85 s on 16 vCPUs (Intel Xeon).", "RPBE relaxation of a bulk crystal, in VASP, 4 runs (1 to 2 atoms): 9 to 28 s each on 16 vCPUs (AMD EPYC).", "RPBE bands of a bulk crystal, in VASP (2 atoms): 112 s on 16 vCPUs (AMD EPYC).", "PBEsol bands with spin–orbit coupling of a bulk crystal, in VASP (2 atoms): 344 s on 16 vCPUs (AMD EPYC).", "PBEsol relaxation of a film, in VASP, 2 runs (19 atoms): 820 to 2,062 s each on 16 vCPUs (Intel Xeon).", "r²SCAN relaxation of a film, in VASP (19 atoms): 3,074 s on 16 vCPUs (AMD EPYC).", "r²SCAN single point of a film, in VASP, 3 runs (19 atoms): 1,459 to 2,418 s each on 16 vCPUs (AMD EPYC, Intel Xeon).", "r²SCAN bands of a film, in VASP (19 atoms): 1,739 s on 16 vCPUs (Intel Xeon).", "r²SCAN single point of a bulk crystal, in VASP, 2 runs (1 to 2 atoms): 17 to 59 s each on 16 vCPUs (AMD EPYC, Intel Xeon).", "PBEsol bands of a film, in VASP (19 atoms): 1,199 s on 16 vCPUs (AMD EPYC).", "PBEsol single point of a bulk crystal, in VASP, 2 runs (1 to 2 atoms): 12 to 16 s each on 16 vCPUs (AMD EPYC, Intel Xeon).", "RPBE bands of a film, in VASP (19 atoms): 858 s on 16 vCPUs (AMD EPYC).", "RPBE single point of a bulk crystal, in VASP, 2 runs (1 to 2 atoms): 9 to 16 s each on 16 vCPUs (AMD EPYC).", "PBEsol bands with spin–orbit coupling of a film, in VASP (19 atoms): 2,485 s on 16 vCPUs (AMD EPYC).", "PBEsol relaxation of a film, in VASP, 8 runs (39 atoms): 352 to 11,395 s each on 32 vCPUs (AMD EPYC).", "r²SCAN relaxation of a film, in VASP, 2 runs (39 atoms): 6,192 to 13,540 s each on 32 vCPUs (AMD EPYC).", "r²SCAN single point of a film, in VASP, 4 runs (39 atoms): 3,656 to 12,644 s each on 32 vCPUs (AMD EPYC, Intel Xeon).", "r²SCAN bands of a film, in VASP (39 atoms): 11,824 s on 32 vCPUs (AMD EPYC).", "r²SCAN relaxation of a molecule, in VASP, 2 runs (2 atoms): 22 to 31 s each on 16 vCPUs (AMD EPYC).", "r²SCAN single point of a molecule, in VASP (2 atoms): 42 s on 16 vCPUs (AMD EPYC).", "PBEsol bands of a film, in VASP (39 atoms): 4,338 s on 32 vCPUs (AMD EPYC).", "PBEsol single point of a film, in VASP (19 atoms): 956 s on 16 vCPUs (AMD EPYC).", "PBEsol relaxation of a molecule, in VASP, 2 runs (2 atoms): 6 to 47 s each on 16 vCPUs (AMD EPYC).", "PBEsol single point of a molecule, in VASP (2 atoms): 12 s on 16 vCPUs (AMD EPYC).", "RPBE bands of a film, in VASP (39 atoms): 3,863 s on 32 vCPUs (AMD EPYC).", "RPBE single point of a film, in VASP (19 atoms): 1,445 s on 16 vCPUs (AMD EPYC).", "RPBE relaxation of a molecule, in VASP, 2 runs (2 atoms): 8 to 17 s each on 16 vCPUs (AMD EPYC).", "RPBE single point of a molecule, in VASP (2 atoms): 12 s on 16 vCPUs (AMD EPYC).", "PBEsol bands with spin–orbit coupling of a film, in VASP (39 atoms): 10,590 s on 32 vCPUs (Intel Xeon)."]}